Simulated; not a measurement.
{"formula": "CsKPuF6", "space_group": "P-31c", "property": "Bader charges", "method": {"name": "r²SCAN+U (U = 1 eV on Pu), with Bader's analysis of the density", "program": "our DFT code", "known_error": "In our tests on over 100 crystals, our DFT code's and VASP's mean charges of an element differed by 0.01 e in the median, and by about 0.3 e at most, in perchlorates, where our DFT code's match a calculation with all the electrons."}, "notes": ["A Bader charge is not an oxidation state: in a salt it's usually smaller, and in an alloy it also counts how the atoms share the space.", "Our own script averages the atoms' charges, and gives any maximum of the density on a bond between two like atoms of a non-metal or metalloid to those atoms.", "The values leave out spin–orbit coupling.", "The remaining notes are on the crystal's structure and ground state.", "An order of f orbitals can distort a crystal far more here than it really does.", "With spin–orbit coupling a gap in r²SCAN+U is usually too narrow, so it needn't be nearer the real one than the gap without.", "r²SCAN+U can choose the wrong magnetic order, or give one to a crystal that really has none."], "caution": "The crystal's structure or ground state is in some doubt; see the notes after the results.", "structure": {"cell": {"a": 6.672, "c": 11.419}, "sites": [["Cs", "2b", 0, 0, 0], ["K", "2c", "1/3", "2/3", 0.25], ["Pu", "2d", "2/3", "1/3", 0.25], ["F", "12i", 0.0532, 0.4002, 0.6482]], "relaxed_in": "r²SCAN+U (U = 1 eV on Pu)", "starting_structure": "a calculated one from the Alexandria database"}, "values": {"mean_charges_e": {"Cs": 0.95, "K": 0.91, "Pu": 2.72, "F": -0.76}, "mean_basin_volumes_Å3": {"Cs": 38.3, "K": 20.1, "Pu": 16.7, "F": 18.8}}, "ground_state": {"method": "r²SCAN+U", "program": "our DFT code", "energy_above_hull_meV_per_atom": 69, "magnetic_order": "ferromagnetic", "kind_of_order_is_decided_in_this_method": false}, "notes_on_the_results": {"notes": ["The basins leave out 14% of the cell, where the density is under 0.001 electrons per bohr³.", "The remaining notes are on the crystal's structure and ground state.", "The ground state's moments on plutonium are the spins alone, without the orbital moments that spin–orbit coupling brings. The real moments on plutonium, and their order, may be quite different, or they may vanish.", "The magnetic order is undecided, since the lowest states are too close to rank with confidence.", "An order of the f orbitals strains the crystal by up to 1.4% and shifts atoms by up to 0.05 Å, which is averaged out in the structure that is given."]}, "run_times": {"this_property": ["Our DFT code, r²SCAN+U single point with Bader charges (18 atoms, 108 k-points, spin-polarised): 88 s on 16 vCPUs (Intel Xeon)."]}}